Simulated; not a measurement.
{"formula": "YCu7O12", "space_group": "Im-3", "property": "effective masses", "method": {"name": "r²SCAN without spin–orbit coupling or phonons, as the bare bands' conductivity masses, averaged over each edge's carriers at 300 K", "program": "The DFT code and BoltzTraP2 26.3.1", "known_error": "We have no test on magnets, whose masses depend strongly on the functional."}, "notes": ["The distance to the next band is the least at one k-point, among the states within 0.1 eV of the edge.", "The moments are held in their order, which a real crystal may have lost at 300 K. Another order, even of nearly the same energy, can halve or double a heavy mass.", "The remaining notes are on the crystal's structure and ground state.", "r²SCAN can choose the wrong magnetic order, or give one to a crystal that really has none."], "caution": "Some of these results are doubtful; see the notes after them.", "values": {"electron_mass_mₑ": 1.6, "electron_density_of_states_mass_mₑ": 8.9, "effective_density_of_conduction_states_at_300_K_per_cm3": 6.6e+20, "distance_to_the_next_conduction_band_of_its_spin_eV": 0.0, "hole_mass_mₑ": 1.4, "hole_density_of_states_mass_mₑ": 3.8, "effective_density_of_valence_states_at_300_K_per_cm3": 1.9e+20, "distance_to_the_next_valence_band_of_its_spin_eV": 0.0}, "structure": {"cell": {"a": 7.227}, "sites": [["Y", "2a", 0, 0, 0], ["Cu", "6b", 0, 0.5, 0.5], ["Cu", "8c", 0.25, 0.25, 0.25], ["O", "24g", 0, 0.1691, 0.3075]], "relaxed_in": "r²SCAN", "starting_structure": "a calculated one from the Materials Project"}, "ground_state": {"method": "r²SCAN", "program": "dft", "energy_above_hull_meV_per_atom": 24, "magnetic_order": "antiferromagnetic"}, "notes_on_the_results": {"notes": ["Three bands of one spin meet at the valence top.", "The gap of these bands, 0.45 eV, is well under HSE06's, 1.88, but HSE06 can overstate the gaps of such compounds, so either may be the nearer.", "The real crystal may be a metal, without these band edges.", "The magnetic cell is twice as large as the crystal's primitive cell. That folds the bands, so the next band can be the same one, brought from another wavevector.", "The remaining notes are on the crystal's structure and ground state.", "Without a U, the gap in r²SCAN of a compound with moments on an open d shell can be several times too narrow."]}, "run_times": {"this_property": ["r²SCAN single point with band energies, 10 runs (40 atoms, 5×5×5 k-mesh, spin-polarised): from 13 s (bands at 1 k-point) to 86 s (bands at 160 k-points) on 16 vCPUs, summing to 9.9 min.", "BoltzTraP2, band interpolation and Boltzmann transport (40 atoms, 24 bands, 520 irreducible k-points): 14 s on 4 vCPUs (AMD EPYC).", "Together these used 2.7 vCPU-hours."]}}